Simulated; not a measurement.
{"formula": "GeTa2O6", "space_group": "Cc", "property": "point defect", "of": {"defect": "F on O's site", "site": ["O", "4a", 0.4235, 0.4244, 0.0804]}, "method": {"name": "r²SCAN supercell at one k-point, searched from several starting structures in PBEsol, corrected for its size, and set against HSE06's band edges", "program": "VASP 6.6.1, with our DFT code for the band edges and the permittivity, and pydefect 0.10.1 for the correction"}, "notes": ["Only the nearest neighbours are listed, so longer bonds may be left out. In such a compound of Ta, HSE06's gap may be too wide as well as too narrow, and the levels' depths err with it. The edges' error also passes into the formation energies of charged states, and of those with a shallow or localised carrier.", "The remaining notes are on the crystal's structure and ground state.", "The gap in r²SCAN is typically 20 to 30% too narrow, by our tests."], "caution": "Some of these results are doubtful; see the notes after them.", "values": {"host_band_gap_eV": 3.3, "stable_charges": [1, 0], "further_charges_may_be_stable": true, "transition_levels": [{"charges": "+1/0", "above_valence_band_eV": 2.85, "below_conduction_band_eV": 0.45, "kind": "electron localised at the defect"}], "formation_energy_with_fermi_level_at_valence_band_top_eV": {"+1": -1.23, "0": 1.62}, "formation_energy_with_fermi_level_in_mid_gap_eV": 0.42, "growth_for_these_energies": {"favours_the_defect": "most", "chemical_potentials_from_elements_at_0_K_eV": {"F": -3.69, "O": -2.73}, "in_equilibrium_with": ["the phases into which the crystal would decompose, in its place", "elemental Ge", "solid GeO₂ from the Materials Project", "solid Ta₂O₅ (structure by analogy)", "solid Ta₃O₇F from the Materials Project"]}, "unpaired_electrons": {"+1": 0, "0": 1}, "capture_of_a_carrier": {"charge_before": 0, "captures": "hole", "zero_phonon_line_eV": 2.85, "relaxation_energy_eV": 0.63, "mean_phonon_energy_meV": 87, "huang_rhys_factor": 7.3, "classical_barrier_to_nonradiative_capture_eV": 1.93, "emission_peak_if_radiative_eV": 2.21, "emission_width_at_300_K_eV": 0.57}}, "structure": {"cell": {"a": 16.9, "b": 4.856, "c": 5.547, "beta": 90.03}, "sites": [["Ge", "4a", 0, 0.1912, 0], ["Ta", "4a", 0.1637, 0.2474, 0.3718], ["Ta", "4a", 0.3268, 0.2544, 0.0341], ["O", "4a", 0.0618, 0.0775, 0.2991], ["O", "4a", 0.1348, 0.4578, 0.6354], ["O", "4a", 0.2103, 0.0627, 0.0495], ["O", "4a", 0.2738, 0.436, 0.3448], ["O", "4a", 0.3502, 0.044, 0.7607], ["O", "4a", 0.4235, 0.4244, 0.0804]], "relaxed_in": "r²SCAN", "starting_structure": "a guess, made by putting other elements into another crystal's structure, and relaxing or resizing it with learned potentials"}, "ground_state": {"method": "r²SCAN", "program": "our DFT code", "energy_above_hull_meV_per_atom": 18, "magnetic_order": "none"}, "notes_on_the_results": {"notes": ["Charges from +1 to −1 were calculated, in a supercell of 72 atoms whose images lie 10.4 Å apart. There, at one mean-value k-point, away from Γ, VASP relaxed twelve defect structures with PBEsol, and then, with r²SCAN, the best at each charge that the defect held. A relaxation stops, often at its first step in the second functional, once it is predicted to gain under 4 meV more in the first or 8 meV in the second, and that gain is counted. One that runs out of steps may have up to 50 meV left. The size correction (after Kumagai and Oba) uses a static permittivity of 20 to 45 by axis. Of three sites it is on the one that is lowest at a charge of +1, by 0.01 and 0.15 eV in PBEsol. Its other charges were started only there, and on another site its levels may differ. Of the six sites that O has, only three were calculated.", "Aligned by the mean electrostatic potential, HSE06's valence-band top lies 0.33 eV below r²SCAN's, and its conduction-band bottom 0.34 eV above r²SCAN's, whose gap is 2.63 eV with the supercell's settings. These values leave out spin–orbit coupling, which narrows the ground state's gap by 0.05 eV. Unless it is said below, a deep level stays put while those edges move, so its depth changes by that edge's shift.", "At the level (+1/0) the electron is localised on a single Ta (one with 1 F and 5 O neighbours). Its energy is taken from the orbital that it fills, in the distorted cell with that orbital empty, since r²SCAN would spread it out, and moves with the conduction-band bottom from r²SCAN to HSE06. It isn't known whether the defect can turn negative, since no starting structure put a second electron into the first one's distortion.", "At a charge of +1, it has 1 Ta at 2.01 Å and 1 Ge at 2.12 Å, where O had 1 Ta at 1.85 Å and 1 Ge at 1.88 Å. At a charge of 0 the defect has the localised electron. 61% of its orbital is on one Ta, with 10% on another Ta nearby. The first Ta's 5 bonds to O, of 1.84 to 2.14 Å, lengthen by between 0.00 and 0.08 Å, and its bond to F, of 2.01 Å, lengthens by 0.05 Å.", "These energies put the crystal 18 meV per atom above its competing phases of other formulas, which is within the functional's error, so it is taken as level with them, which narrows the chemical potentials' range or fixes them.", "At a charge of 0 the defect can capture a hole from the valence-band top, which frees 2.85 eV. The atoms then move, by 1.4 amu^½ Å in mass-weighted distance, and give 0.63 eV to phonons, so the emission peaks at 2.21 eV. Of that relaxation, 0.30 eV is the correction for the cell's size, mostly for the ions' polarisation beyond it. The motion and its forces are only those within the cell. By the forces that set off that motion, the phonons' mean energy is 87 meV, and so the Huang–Rhys factor is 7.3. That makes the band 0.55 eV wide at half its height in the cold, and 0.57 eV at 300 K. The two states' parabolas cross 1.9 eV up, which is the classical barrier to capture without light. Any error in HSE06's gap passes into these energies. Stiff modes rule the phonons' mean energy, so the Huang–Rhys factor is a lower bound. The hole is taken from its band's edge, though by this method it first traps itself in this crystal, by 0.78 eV, which would lower the zero-phonon line by as much. In our tests in GaN, this method's emission peaks were 0.15 to 0.9 eV too low.", "At a charge of −1 the extra electrons spread widely from each of the search's usual starting structures that settled in PBEsol, whose conduction band lies too low. So four distorted starting structures were relaxed again at a k-point where that band lies 0.16 eV higher. None gave a settled structure with those electrons localised in the gap. A DX centre isn't ruled out.", "By this method an electron also traps itself in the perfect crystal, by 0.18 eV, so no more than the rest of its depth binds it to the defect.", "F₂ and O₂ are taken as no richer than at 1000 K and 1 bar, and all else is at 0 K. With the Fermi level less than 1.23 eV above the valence-band top its energy is below zero, so it would form until it had pushed the Fermi level back."], "on_the_method": {"known_error": "Twenty donors' levels were 0.15 eV from measured ones on average, but the seven deeper than 0.1 eV were 0.4 off and the worst 1.4; formation energies were 0.5 eV off for Schottky and Frenkel pairs, nearly all in halides, and a like calculation of neutral oxygen vacancies was 0.8 eV off."}}, "run_times": {"this_property": ["Our DFT code, r²SCAN single point (18 atoms, 36 k-points): 17 s on 4 vCPUs (Intel Xeon).", "Our DFT code, HSE06 single point with band energies (18 atoms, 36 k-points, bands at 3 k-points): 93 s on 16 vCPUs (Intel Xeon).", "Our DFT code, r²SCAN single point with band energies (18 atoms, 100 k-points, bands at 4 k-points): 64 s on 4 vCPUs (Intel Xeon).", "Our DFT code, r²SCAN DFPT Γ-point phonons, permittivity and Born charges with their ground state (18 atoms, 72 k-points, further k-points of its own for the field's response): 71 s on 16 vCPUs (AMD EPYC).", "pydefect, finite-size charge corrections, 14 runs: 2 to 3 s each on 4 vCPUs, summing to 32 s.", "Its runs, timed or not, include those on the perfect crystal, and any on an element, but not those behind its hull of competing phases."]}}